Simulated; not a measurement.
{"material": "amorphous Al₇₆Ti₂₄ oxide", "family": "amorphous high-κ oxides", "design": {"base": "Al", "second": "Ti", "second_percent": 24, "third": null, "third_percent": 0, "fourth": null, "fourth_percent": 0, "nitrogen": 0}, "nominal_atomic_percent": {"Al": 29.01, "O": 61.83, "Ti": 9.16}, "method": "The learned potential PET-MAD-S 1.6 cooled 6 melts of about 99 atoms (starting temperature 3200 to 3300 K) at 70 to 74 K/ps, with its pressure corrected to DFT's, to 45% of their starting temperature, and then to 300 K in a few ps. r²SCAN+rVV10 then relaxed each glass's atoms and volume at 0 K. Springs kept the hot anions from pairing. So fast a quench leaves more disorder than a real glass has, and the composition may really crystallise or unmix. VASP then calculated the cells in r²SCAN+rVV10 at one k-point, without spin. A cell counts as relaxed if no force is over 0.15 eV/Å. A learned potential proposes how the ions follow a strain or a field, and directions in which it slides are pinned. That can leave one cell's modulus a fifth too high. The moduli are Voigt's averages, an upper bound. Neighbours are counted within 1.32 times the cation's usual distance to its three nearest anions, and their means are over the cations. The mean bond length averages each kind of bond's median. The formation energy is from the elements' crystals and molecules, whose runs had their own cutoff and k-meshes, with no correction. The electrons' responses are plain r²SCAN's. The spectrum is of independent electrons on a finer mesh, with the empty bands raised by HSE06's shift. Tauc's line is fitted where α is 30,000 to 200,000 per cm, and no gap is given where it ends well below the cells' lowest transitions. The index is at 633 nm, from ε∞ in a finite field, with that spectrum's dispersion.", "check_against_measurements": {"summary": "Against measurements on dense films and bulk glasses of oxides and oxynitrides, this method's mean error, and its root-mean-square error in a change, were: density 1% low and 5% (45 cases); Young's modulus 18% low and 21% (29 cases); index 1% high and 3% (34 cases); dielectric constant κ 3% low and 37% (76 cases); Tauc gap 13% low and 23% (31 cases, and 1 with no value). Over amorphous materials of all sorts, they were 1% high and 2% for 50 bond lengths, and 1% high and 13% for 53 coordination numbers. No formation energy or thermal conductivity was compared.", "properties": {"density": {"bar": "met", "least_change_taken_as_resolved": "12%"}, "Young's modulus": {"bar": "missed, with an error in a change of 21% (23% among films), against a bar of 11% and 64% for predicting no change", "least_change_taken_as_resolved": "26%"}, "refractive index": {"bar": "missed, with an error in a change of 4.1% among films, against a bar of 3.5% and 19% for predicting no change", "least_change_taken_as_resolved": "7%"}, "dielectric constant κ": {"bar": "missed, with an error in a change of 37% (45% among films), against a bar of 15% and 90% for predicting no change", "least_change_taken_as_resolved": "57%"}, "Tauc gap": {"bar": "missed, with an error in a change of 23%, against a bar of 9% and 39% for predicting no change", "least_change_taken_as_resolved": "26%"}, "mean bond length": {"bar": "missed, with an error in a change of 2.7% among films, against a bar of 2% and 22% for predicting no change", "least_change_taken_as_resolved": "4%"}, "mean coordination number": {"bar": "missed, with an error in a change of 13% (15% among films), against a bar of 10% and 69% for predicting no change", "least_change_taken_as_resolved": "17%"}}}, "density_g_per_cm3": {"mean": 3.393, "standard_error": 0.03, "cells": 6}, "youngs_modulus_gpa": {"mean": 147.106, "standard_error": 7.748, "cells": 6}, "refractive_index": {"mean": 1.876, "standard_error": 0.006, "cells": 4}, "static_dielectric_constant": {"mean": 12.722, "standard_error": 0.2, "cells": 4}, "tauc_gap_ev": {"mean": 4.358, "standard_error": 0.053, "cells": 4}, "mean_coordination": {"mean": 4.929, "standard_error": 0.039, "cells": 6}, "mean_bond_length_angstrom": {"mean": 1.85, "standard_error": 0.003, "cells": 6}, "formation_energy_ev_per_atom": {"mean": -3.234, "standard_error": 0.009, "cells": 6}, "reuss_lower_bound_on_youngs_modulus_gpa": 127.39, "neighbours": {"Al": {"O": {"number": 4.756, "median_distance_angstrom": 1.819}}, "O": {"Al": {"number": 2.235, "median_distance_angstrom": 1.819}, "Ti": {"number": 0.809, "median_distance_angstrom": 1.934}}, "Ti": {"O": {"number": 5.481, "median_distance_angstrom": 1.934}}}, "spectrum": {"note": "Near and below the gap it includes the defect states that so fast a quench leaves.", "photon_energy_ev": [3.4, 3.9, 4.4, 4.9, 5.4, 5.9, 6.4, 6.9, 7.4], "epsilon_2": [0.0, 0.0, 0.044, 0.35, 1.117, 1.996, 2.207, 2.309, 2.403]}, "notes_on_the_results": {"remarks": ["HSE06's highest filled and lowest empty levels at Γ, which may be a defect's, lie 4.52, 4.10, 4.22, 4.41 eV apart in the cells. It puts the six levels on each side of the gap 1.30 eV further apart, on average, than r²SCAN does.", "Tauc's line is fitted to the cells' mean r²SCAN spectrum of independent electrons, raised by that much, where α is 30,000 to 200,000 cm⁻¹. α first reaches 10,000 cm⁻¹ at 4.60 eV and 100,000 cm⁻¹ at 5.25 eV.", "The cells' own indices are 1.874, 1.858, 1.883, 1.888, and those cells' mean density is 3.431 g/cm³."]}, "run_times": ["melt and quench on the learned potential PET-MAD-S 1.6 (with VASP's single points, to correct its pressure), 6 runs (97 to 102 atoms): 4,474 to 6,767 s each on 4 vCPUs (AMD EPYC).", "r²SCAN+rVV10 relaxation in VASP, 6 runs (97 to 102 atoms): 310 to 1,076 s each on 16 vCPUs (AMD EPYC).", "r²SCAN response to a field in VASP, 4 runs (97 to 102 atoms): 713 to 1,248 s each on 16 vCPUs (AMD EPYC).", "r²SCAN+rVV10 force constants in VASP, 4 runs (97 to 102 atoms): 474 to 1,117 s each on 16 vCPUs (AMD EPYC, Intel Xeon).", "r²SCAN+rVV10 elastic constants in VASP, 6 runs (97 to 102 atoms): 678 to 1,417 s each on 16 vCPUs (AMD EPYC).", "HSE06 levels in VASP, 4 runs (97 to 102 atoms): 96 to 188 s each on 16 vCPUs (AMD EPYC, Intel Xeon).", "r²SCAN optical spectrum in VASP, 4 runs (97 to 102 atoms): 325 to 619 s each on 16 vCPUs (AMD EPYC)."]}